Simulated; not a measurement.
{"material": "amorphous Ni₅₁Ta₂₄Zr₁₄P₁₁", "nominal_atomic_percent": {"Ni": 51.0, "P": 11.0, "Ta": 24.0, "Zr": 14.0}, "how_its_cells_were_made": "The learned potential PET-MAD-S 1.6 cooled 6 melts of about 100 atoms (starting temperature 2300 to 2700 K) at 26 to 30 K/ps, with its pressure corrected to DFT's, to 45% of their starting temperature, and then to 300 K in a few ps. VASP, in r²SCAN at one k-point, without spin, then relaxed each glass's atoms and volume at 0 K. So fast a quench leaves more disorder than a real glass has, and the composition may really crystallise or unmix.", "cell": "Number 5 of 6. One cell's values scatter about the glass's.", "atoms_in_the_cell": {"Ni": 50, "P": 11, "Ta": 23, "Zr": 14}, "structure": {"method": "A learned potential's quench, relaxed in r²SCAN by VASP.", "cubic_cell_side_angstrom": 11.152, "positions_angstrom": {"Ni": [[6.8, 5.73, 7.47], [1.65, 4.95, 8.7], [2.58, 2.29, 9.12], [9.42, 1.38, 7.33], [10.21, 10.6, 8.59], [9.38, 3.07, 9.11], [11.0, 4.95, 6.71], [1.09, 10.96, 1.98], [1.09, 5.65, 11.11], [2.5, 2.02, 6.78], [1.73, 3.85, 2.09], [5.58, 11.04, 2.46], [9.7, 4.88, 4.7], [5.83, 6.31, 9.69], [4.22, 8.5, 5.56], [3.4, 6.03, 10.0], [3.44, 4.48, 3.97], [0.36, 3.5, 10.4], [7.98, 9.68, 3.38], [8.82, 8.91, 5.44], [10.54, 2.69, 5.46], [0.99, 7.95, 1.25], [3.87, 0.44, 10.16], [8.18, 6.5, 9.48], [8.55, 7.97, 1.72], [7.08, 1.84, 8.39], [5.11, 2.55, 9.78], [0.67, 10.75, 4.3], [5.35, 7.04, 0.73], [7.64, 1.04, 3.21], [5.13, 4.68, 0.12], [7.03, 8.17, 8.34], [0.36, 7.09, 7.39], [3.64, 9.62, 8.58], [9.79, 8.22, 8.72], [1.64, 0.98, 11.02], [6.66, 7.91, 5.9], [3.53, 6.96, 3.94], [10.72, 7.02, 4.96], [8.99, 3.53, 0.23], [6.08, 3.43, 6.7], [9.88, 0.12, 2.55], [10.04, 7.19, 11.1], [10.83, 1.36, 9.86], [4.94, 9.5, 0.73], [0.45, 0.71, 6.4], [7.35, 4.65, 4.99], [0.99, 5.01, 4.22], [7.13, 8.23, 10.89], [1.65, 8.39, 5.07]], "P": [[4.06, 3.63, 2.03], [3.94, 0.48, 4.01], [2.25, 8.45, 7.2], [1.33, 7.07, 3.39], [8.74, 1.55, 1.35], [4.14, 8.12, 10.26], [10.9, 3.4, 3.41], [5.48, 9.58, 7.29], [8.41, 9.53, 9.76], [3.89, 3.52, 5.94], [7.23, 1.48, 6.14]], "Ta": [[7.14, 4.17, 9.45], [2.72, 10.63, 5.91], [4.25, 4.39, 8.29], [4.62, 7.25, 7.84], [10.3, 5.44, 9.22], [0.39, 2.86, 7.85], [9.41, 0.36, 4.97], [7.57, 10.36, 1.1], [10.92, 9.37, 6.53], [5.89, 5.22, 2.7], [2.82, 3.71, 10.94], [7.92, 10.39, 7.39], [8.15, 6.73, 3.84], [8.65, 3.74, 6.87], [8.45, 0.88, 10.08], [5.29, 5.82, 5.4], [2.93, 9.53, 3.12], [8.37, 3.69, 2.87], [2.53, 9.72, 0.25], [5.99, 10.44, 9.73], [11.14, 2.07, 1.31], [7.75, 5.74, 0.75], [8.95, 6.77, 6.76]], "Zr": [[10.52, 8.88, 3.18], [3.09, 6.29, 1.57], [1.56, 11.06, 8.7], [6.34, 2.49, 0.88], [6.12, 10.52, 4.96], [1.92, 2.13, 4.29], [2.36, 5.85, 6.25], [5.59, 2.54, 4.08], [1.34, 7.72, 9.62], [3.52, 1.11, 1.51], [10.63, 10.0, 0.05], [10.63, 5.66, 1.95], [5.73, 8.18, 2.95], [4.77, 1.08, 7.54]]}}, "density": {"method": "The volume that VASP's r²SCAN gave after the learned potential's quench.", "known_error": "Against 31 measured amorphous metals it was 3% high on average, and its root-mean-square error in a change was 9%.", "g_per_cm3": 10.4}, "resistivity": {"method": "Calculated by the Kubo–Greenwood formula, in r²SCAN without spin, by our plane-wave PAW DFT code, at 500 eV on a shifted 3×3×3 mesh. The formula's delta function is broadened to a half-width of 0.1 eV at 1/e of its height. The conductivity is averaged over the axes. The structure is VASP's relaxed one, with no thermal motion, so the temperature enters only by the Fermi function. Spin–orbit coupling, localisation beyond the cell, and a real sample's impurities, voids and surfaces are left out.", "known_error": "It narrowly missed our bar on 93 measured amorphous metals with under 40% of Mn, Fe and Co. It was about 10% low on average, and the root-mean-square error of the logarithm was 26% (32% among films), against 53% for one constant. By a split made afterwards, the 71 that are based on transition metals give 21% against 28%, with 83% of clearly different pairs in the right order, where our bar is 85%. All ten that measure over 300 µΩ cm came out at 0.4 to 0.7 of that. Only one of the 93 held nitrogen, and none was a boride or phosphide of an early transition metal.", "at_300_k_microohm_cm": 199.0, "at_other_broadenings_microohm_cm": {"0.05 eV": 196.0, "0.2 eV": 198.0, "0.4 eV": 188.0}, "notes_on_the_results": {"cautions": ["Among the checked alloys that were calculated at 100 to 200 µΩ cm, one constant did as well as this method (22%), so a small difference from another such alloy may not be real."]}}, "density_of_states": {"method": "Our sums over the same levels, in r²SCAN without spin, by our plane-wave PAW DFT code, each broadened by exp(−x²/s²) with s = 0.15 eV, and counting both spins.", "known_error": "It wasn't checked against measurements. A measured Sommerfeld coefficient is larger than the bare one, by the electrons' coupling to vibrations and spins.", "at_the_fermi_level_per_ev_and_atom": 0.68}, "run_times": ["r²SCAN ground state and Kubo–Greenwood sums in our DFT code (98 atoms): 272 s on 16 vCPUs (AMD EPYC)."]}